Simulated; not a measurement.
{"stack_from_the_bottom_up": "NiSi(010) | about 7.5 H atoms per nm² | NiSi(010)", "subject": "The electrical resistance and the adhesion of a join that holds foreign atoms, such as an etch, a precursor or the air leaves, as at the floor of a via in a chip's wiring.", "series": ["Conductors on both sides of about 7.5 H atoms per nm² (what changes is the conductor)", "About 7.5 foreign atoms per nm² between two crystals of NiSi(010) (what changes is their element)"], "method": {"structure": "Plane-wave PAW r²SCAN in our DFT code, at 0 K, with a smooth cutoff centred on 510 eV and no spin–orbit coupling. The slab has 114 atoms and 57 Å², with vacuum beyond it and a dipole correction. Its crystals share one plane lattice, at which each bulk was relaxed along the normal. Each lead's outer planes keep that bulk's spacing, and the upper ones move as one block. The rest was relaxed with 14 k-points in the plane and 0.2 eV of Gaussian smearing, without spin.", "search": "The learned potentials PET-MAD-XS and PET-MAD proposed forms, in 2,340 relaxations and short anneals. Those varied each crystal's translation and twin, the foreign atoms' places, those of a compound's unlike atoms, and the number of each lead's atoms at its face (by whole formula units), which come from or go to its bulk. The first, independent searches ended 0.00, 0.05, 0.05 and 0.06 J/m² over PET-MAD's lowest, and others went on from their forms, so a lower one may well exist. r²SCAN relaxed 14 forms, and the lowest that kept both leads' crystals whole is given. The faces, their orientation and the repeat were chosen, and the foreign atoms were kept at the join and from forming a gas's molecules, so their loss wasn't tried.", "resistance": "Landauer transmission at zero bias between two semi-infinite perfect crystals, from plane-wave PAW DFT in our DFT code, in r²SCAN, PBEsol and LAK (the meta-GGA of Lebeda, Aschebrock and Kümmel), all on one structure. The junction's potential comes from a slab of 210 atoms, with about 15 Å or more of each crystal, k-points that span 38 Å or more, a Gaussian smearing of 0.1 eV and no search for lower electronic states. Each crystal's potential comes from a bulk run of its own. The plane waves fade out smoothly around 510 eV in r²SCAN, 480 eV in PBEsol and 570 eV in LAK. The conductance per area, G, is averaged over the electrons' energies at 300 K, with the atoms at rest, and is summed over 74 inequivalent k-points in r²SCAN, on a fixed mesh of 12×12. With G₁ and G₂ the perfect crystals' ballistic conductances, the specific resistance is 1/G − (1/G₁ + 1/G₂)/2, a formula that takes the arriving electrons' directions to be randomised. 1 fΩ m² is 10⁻¹⁵ Ω m².", "adhesion": "The work of separation is the least that was found for a cut at the join, with the foreign atoms free to take any place on either face, so a fast crack may need more. The leads' atoms only relax after each such move, though that can rebuild a face. None comes from or goes to the bulk on parting, so the faces keep any vacancies of the join. The potentials relaxed 1,168 partings, and r²SCAN their best 6. Those came from two independent searches, whose works differed by 0.06 J/m² (2.1%). They tried other places for the foreign atoms only in cuts that ran among them or within about a plane of the nearest, though then from any depth, and only relaxed the other cuts. Each half keeps the stack's plane lattice, and was shaken and relaxed by r²SCAN, with no other search for reconstructions. The energies are single points with 30 k-points and 0.15 eV of smearing, extrapolated to none, each with a search for lower electronic states, which tries other magnetic orders in r²SCAN only. PBEsol and RPBE use r²SCAN's structures, scaled evenly to their own mean volume of the two leads."}, "checks_and_errors": {"resistance": "This method missed its lab check. On sharp joins of 27 pairs of elemental metals, the main method differed from the resistances measured in cold, mostly sputtered multilayers by a factor of 1.8 on average, with 16 too high, and several off by over threefold. A magnet counted by a quarter of the sum of its two spins' resistances. Without the 4 pairs that mix most in those samples the mean factor was 1.6. Where two pairs' measurements differ by over 75%, it ordered them rightly 83% of the time. Through a layer of h-BN it was many orders of magnitude under the one measurement, whose transferred sheet may not have been in clean contact. We found no usable measurement for a conducting liner, a residue or a compound's join. As a second code, SIESTA with TBtrans repeated 88 of our smaller junctions in PBEsol, on the same structures and by the same formula. Of those, 53 had a liner or residue, and 81 were drawn at random. It gave no result on 2 more. It hadn't finished 2 more. Our DFT code's whole resistance differed from SIESTA's by a median 1.9%, and by at most 17%.", "adhesion": "Works of adhesion missed our lab check, on 12 similar pairs, nearly all with Cu. Clean cells at 0 K differed from the measurements, most of which were made hot, by 99% of their size on average (10 too high).", "our_tests_of_these_stacks": "In 12 stacks, longer leads with refined k-points moved the resistance by under 4%, but by 9% through graphene. In eight, denser k-points moved the work by under 1%. The structure is far less sure. Nearly tied forms have differed twofold in resistance. In ten such joins a repeat of 1.6 to 2 times the area, with nearly the same amount, changed the resistance by a median 11% and by up to 33%. It changed the work by a median 11% and by up to 43%, except that the weakest join's doubled. Those changes include any misses of the searches. In 12 drawn at random, a search of twice the effort from another seed ended over 0.01 J/m² lower twice and higher twice, by up to 0.09 J/m² (about 4% of a typical work). ", "limits": "A join with foreign atoms is in the lowest form that was found with the conductors' faces free to rearrange, and not as a process would leave it. Leads of one conductor are aligned or twinned, so their clean join has no ordinary grain boundary and little or no resistance, whereas two conductors' has its own. The repeat is too small for wide islands. Semilocal functionals can make an oxide or a halide conduct too well."}, "layers_in_r²SCAN": {"lower NiSi": {"crystal": "MnP type", "axes_of_its_indices_A": [5.1, 3.3, 5.6], "surface_cells": 2, "principal_strains_in_the_plane_percent": [0.0, 0.0], "strain_along_the_normal_percent": 0.0}, "H": {"atoms": {"H": 4}, "atoms_per_nm2": 7.0, "range_of_their_heights_A": 1.84}, "upper NiSi": {"crystal": "MnP type", "axes_of_its_indices_A": [5.1, 3.3, 5.6], "surface_cells": 2, "principal_strains_in_the_plane_percent": [0.0, 0.0], "strain_along_the_normal_percent": 0.0, "least_angle_between_its_closest_rows_and_those_of_the_crystal_below_deg": 0}, "the_conductor's_atoms_at_the_join_beyond_two_perfect_faces": -2}, "resistance": {"by_method": {"r²SCAN": {"specific_resistance_fOhm_m2": 0.408, "conductance_per_fOhm_m2": 0.4542, "perfect_crystal's_ballistic_conductance_per_fOhm_m2": 0.557, "percent_of_channels_reflected": 18.5, "change_in_the_resistance_on_every_other_k_point_percent": 1.9}, "PBEsol": {"specific_resistance_fOhm_m2": 0.383, "conductance_per_fOhm_m2": 0.4701, "perfect_crystal's_ballistic_conductance_per_fOhm_m2": 0.573, "percent_of_channels_reflected": 18.0, "program's_estimate_of_the_k_sum's_error_in_the_conductance_percent": 0.5}, "LAK": {"specific_resistance_fOhm_m2": 0.429, "conductance_per_fOhm_m2": 0.4477, "perfect_crystal's_ballistic_conductance_per_fOhm_m2": 0.554, "percent_of_channels_reflected": 19.2, "change_in_the_resistance_on_every_other_k_point_percent": 2.1}}, "range_across_methods_as_percent_of_their_mean": 11.4, "what_it_adds_to_a_via_of_10_by_10_nm_in_r²SCAN_ohm": 4.08}, "adhesion": {"the weakest cut": {"work_of_separation_J_m2": {"r²SCAN": 2.75, "PBEsol": 3.21, "RPBE": 2.06}, "H_atoms_on_each_half": {"lower": 1, "upper": 3}, "outer_layers_of_each_relaxed_half_ending_at_its_face": {"lower": "4 Ni + 4 Si / 3 Ni + 3 Si / 1 H", "upper": "4 Ni + 4 Si / 4 Ni + 4 Si / 3 H"}, "work_functions_of_the_parted_faces_in_r²SCAN_eV": {"lower half": 4.71, "upper half": 4.72}}}, "other_low_forms": [{"r²SCAN_energy_over_the_given_form_J_m2": 0.011, "r²SCAN_specific_resistance_fOhm_m2": 0.594}, {"r²SCAN_energy_over_the_given_form_J_m2": 0.015, "r²SCAN_specific_resistance_fOhm_m2": 0.415}], "with_copper_for_comparison": {"Cu(111) | about 7.5 H atoms per nm² | Cu(111)": {"specific_resistance_fOhm_m2": {"r²SCAN": 0.146, "PBEsol": 0.135, "LAK": 0.157}, "work_of_separation_J_m2": {"r²SCAN": 2.2, "PBEsol": 2.46, "RPBE": 1.49}}}, "bonds_and_charges_in_r²SCAN": {"H": {"its_atoms": {"H": {"atoms": 4, "mean_bader_charge_e": -0.3}}, "their_neighbours": {"H-H": {"shortest_A": 1.74}, "H-Si": {"shortest_A": 1.69, "within_1.7_A": {"for_each_atom": 0.2, "mean_A": 1.69}}, "H-Ni": {"shortest_A": 1.55, "within_1.93_A": {"for_each_atom": 2.0, "mean_A": 1.67}}}, "the_leads'_atoms_within_its_range_of_heights": {"Si": {"atoms": 7, "mean_bader_charge_e": 0.56}, "Ni": {"atoms": 7, "mean_bader_charge_e": -0.45}}, "the_leads'_atoms_that_it_touches_beyond_that_range": {"Si": {"atoms": 1, "mean_bader_charge_e": 0.78}, "Ni": {"atoms": 2, "mean_bader_charge_e": -0.41}}}, "the leads' deeper relaxed planes": {"lower NiSi": {"Si": {"atoms": 11, "mean_bader_charge_e": 0.53}, "Ni": {"atoms": 12, "mean_bader_charge_e": -0.53}}, "upper NiSi": {"Ni": {"atoms": 10, "mean_bader_charge_e": -0.53}, "Si": {"atoms": 12, "mean_bader_charge_e": 0.53}}}, "net_bader_charge_e_per_nm2": {"H": -2.1}}, "notes": ["From the bottom up, the repeat's layers of atoms around the H are 4 Ni + 4 Si / 4 Ni + 4 Si / 4 Si + 3 Ni + 1 H / 4 Ni + 3 H + 3 Si / 4 Ni + 4 Si / 4 Ni + 4 Si, with 1.7, 1.6, 1.7, 1.7 and 1.7 Å between their mean heights. The plane there that the fewest bonds between the leads' atoms cross has 80% as many as in the lower crystal, counting a bond as fading from 2.33 to 2.6 Å.", "On parting, 1 Si of the leads moved by over 1 Å (up to 3.4), and the work includes whatever that rebuilding gains."], "structure": {"about": "The relaxed slab. Its first 24 atoms and its next 24 are perfect crystal, which the lower and the upper lead continue.", "cell_A": [[7.5598, 0.0, 0.0], [0.6486, 7.5319, 0.0], [0.0, 0.0, 35.0]], "atoms_A": [["Si", 5.684, 3.922, 9.844], ["Si", 1.579, 0.156, 9.844], ["Si", 6.043, 0.783, 9.844], ["Si", 2.587, 4.549, 9.844], ["Ni", 2.607, 2.285, 9.844], ["Ni", 6.711, 6.051, 9.844], ["Ni", 4.482, 7.474, 9.844], ["Ni", 0.377, 3.708, 9.844], ["Si", 4.124, 1.502, 8.172], ["Si", 0.668, 5.268, 8.172], ["Si", 5.132, 5.896, 8.172], ["Si", 1.027, 2.13, 8.172], ["Ni", 6.333, 2.343, 8.172], ["Ni", 2.878, 6.109, 8.172], ["Ni", 0.0, 0.0, 8.172], ["Ni", 4.104, 3.766, 8.172], ["Si", 5.684, 3.922, 6.5], ["Si", 1.579, 0.156, 6.5], ["Si", 6.043, 0.783, 6.5], ["Si", 2.587, 4.549, 6.5], ["Ni", 2.607, 2.285, 6.5], ["Ni", 6.711, 6.051, 6.5], ["Ni", 4.482, 7.474, 6.5], ["Ni", 0.377, 3.708, 6.5], ["Ni", 4.142, 3.803, 24.865], ["Ni", 0.038, 0.037, 24.865], ["Ni", 2.916, 6.146, 24.865], ["Ni", 6.371, 2.38, 24.865], ["Si", 1.065, 2.166, 24.865], ["Si", 5.169, 5.932, 24.865], ["Si", 0.706, 5.305, 24.865], ["Si", 4.161, 1.539, 24.865], ["Ni", 0.415, 3.745, 26.537], ["Ni", 4.52, 7.511, 26.537], ["Ni", 6.749, 6.088, 26.537], ["Ni", 2.645, 2.322, 26.537], ["Si", 2.625, 4.586, 26.537], ["Si", 6.081, 0.82, 26.537], ["Si", 1.617, 0.192, 26.537], ["Si", 5.721, 3.958, 26.537], ["Ni", 4.142, 3.803, 28.209], ["Ni", 0.038, 0.037, 28.209], ["Ni", 2.916, 6.146, 28.209], ["Ni", 6.371, 2.38, 28.209], ["Si", 1.065, 2.166, 28.209], ["Si", 5.169, 5.932, 28.209], ["Si", 0.706, 5.305, 28.209], ["Si", 4.161, 1.539, 28.209], ["Si", 1.542, 0.151, 16.508], ["Si", 6.116, 0.783, 16.517], ["Si", 2.568, 4.543, 16.49], ["Ni", 2.604, 2.276, 16.526], ["Ni", 3.844, 0.006, 16.498], ["Ni", 0.384, 3.703, 16.522], ["Si", 4.14, 1.524, 14.838], ["Si", 0.605, 5.28, 14.881], ["Si", 5.11, 5.846, 14.889], ["Si", 1.052, 2.132, 14.826], ["Ni", 6.359, 2.34, 14.825], ["Ni", 2.859, 6.124, 14.861], ["Ni", 0.015, 0.02, 14.815], ["Ni", 4.089, 3.761, 14.835], ["Si", 5.685, 3.906, 13.168], ["Si", 1.601, 0.175, 13.166], ["Si", 6.041, 0.774, 13.177], ["Si", 2.562, 4.562, 13.188], ["Ni", 2.62, 2.295, 13.158], ["Ni", 6.69, 6.043, 13.252], ["Ni", 4.496, 7.466, 13.202], ["Ni", 0.377, 3.712, 13.166], ["Si", 4.125, 1.497, 11.511], ["Si", 0.656, 5.276, 11.516], ["Si", 5.141, 5.898, 11.524], ["Si", 1.029, 2.129, 11.502], ["Ni", 6.332, 2.343, 11.507], ["Ni", 2.88, 6.113, 11.517], ["Ni", -0.005, 0.0, 11.523], ["Ni", 4.1, 3.771, 11.518], ["Ni", 4.127, 3.772, 18.164], ["Ni", 0.654, 7.523, 18.216], ["Ni", 2.944, 6.098, 18.173], ["Ni", 6.364, 2.386, 18.22], ["Si", 1.046, 2.122, 18.215], ["Si", 5.71, 3.876, 16.489], ["Si", 0.754, 5.205, 18.192], ["Si", 4.191, 1.533, 18.191], ["Ni", 0.405, 3.726, 19.886], ["Ni", 3.859, -0.004, 19.884], ["Ni", 6.806, 6.081, 19.883], ["Ni", 2.638, 2.31, 19.856], ["Si", 2.617, 4.563, 19.878], ["Si", 6.054, 0.815, 19.899], ["Si", 1.606, 0.179, 19.885], ["Si", 5.705, 4.011, 19.832], ["Ni", 4.141, 3.801, 21.531], ["Ni", 0.043, 0.045, 21.554], ["Ni", 2.922, 6.139, 21.524], ["Ni", 6.361, 2.391, 21.532], ["Si", 1.063, 2.161, 21.54], ["Si", 5.18, 5.929, 21.474], ["Si", 0.714, 5.31, 21.54], ["Si", 4.149, 1.547, 21.534], ["Ni", 0.415, 3.742, 23.197], ["Ni", 4.528, 7.499, 23.186], ["Ni", 6.746, 6.086, 23.184], ["Ni", 2.651, 2.321, 23.205], ["Si", 2.627, 4.586, 23.201], ["Si", 6.074, 0.822, 23.2], ["Si", 1.628, 0.194, 23.207], ["Si", 5.719, 3.97, 23.197], ["H", 6.982, 6.414, 18.242], ["H", 5.606, 6.416, 16.397], ["H", 4.328, 7.035, 18.194], ["H", 4.402, 5.299, 18.143]]}, "run_times": ["r²SCAN relaxation of a bulk crystal, in our DFT code (8 atoms): 35 s on 8 vCPUs (AMD EPYC).", "r²SCAN relaxation of the bulk crystals on their common plane lattice, in our DFT code (8 atoms): 31 s on 16 vCPUs (AMD EPYC).", "search for the stack's forms with the learned potentials PET-MAD-XS and PET-MAD, 7 runs (114 atoms): 1,896 to 5,642 s each on 16 vCPUs (AMD EPYC).", "r²SCAN relaxation of the stack, in our DFT code, 14 runs (112 to 116 atoms): 181 to 838 s each on 16 vCPUs (AMD EPYC, AMD EPYC 9755, AMD EPYC 9R45, Intel Xeon, Intel Xeon 6975P-C).", "r²SCAN single point of a strained bulk crystal, in our DFT code (8 atoms): 409 s on 16 vCPUs (Intel Xeon).", "r²SCAN single point, in our DFT code, 3 runs (114 atoms): 43 to 51 s each on one H100.", "search for the weakest cut with the learned potentials PET-MAD-XS and PET-MAD, 2 runs (114 atoms): 579 to 759 s each on 16 vCPUs (AMD EPYC).", "r²SCAN relaxation of one of the parted halves, in our DFT code, 12 runs (54 to 60 atoms): 52 to 134 s each on 16 vCPUs (AMD EPYC, AMD EPYC 9755, AMD EPYC 9R45, Intel Xeon, Intel Xeon 6975P-C, Intel Xeon Platinum 8488C).", "r²SCAN single point, in our DFT code, 2 runs (55 to 59 atoms): 342 to 759 s each on 16 vCPUs (AMD EPYC 9755, AMD EPYC 9R45).", "PBEsol relaxation of a bulk crystal, in our DFT code (8 atoms): 32 s on 16 vCPUs (AMD EPYC).", "PBEsol single point, in our DFT code, 2 runs (55 to 59 atoms): 265 to 384 s each on 16 vCPUs (AMD EPYC, AMD EPYC 9755).", "RPBE relaxation of a bulk crystal, in our DFT code (8 atoms): 27 s on 16 vCPUs (AMD EPYC).", "RPBE single point, in our DFT code, 2 runs (55 to 59 atoms): 304 to 441 s each on 16 vCPUs (AMD EPYC 9755, Intel Xeon 6975P-C).", "PBEsol single point, in our DFT code (114 atoms): 25 s on one H100.", "RPBE single point, in our DFT code (114 atoms): 26 s on one H100.", "r²SCAN transmission in our DFT code, 3 runs (210 atoms): 83 to 93 s each on one H100.", "PBEsol transmission in our DFT code, 2 runs (210 atoms): 67 to 285 s each on one H100.", "LAK transmission in our DFT code (210 atoms): 110 s on one H100."]}